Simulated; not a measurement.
{"formula": "CsMn2V2O7Cl", "space_group": "Pma2", "property": "altermagnetism and spin splitting", "method": {"name": "r²SCAN+U (U = 1.7 eV on Mn and 1 eV on V)", "program": "dft", "known_error": "Its classing of a given order agreed with a second analysis for all 137 antiferromagnets in our tests, so it is as sure as the calculated order and structure."}, "notes": ["The remaining notes are on the crystal's structure and ground state.", "In our tests on oxides of divalent Mn or Ni, the gap in r²SCAN with a U was mostly too narrow, by up to 1.8 eV.", "r²SCAN+U can choose the wrong magnetic order, or give one to a crystal that really has none."], "values": {"is_altermagnet": false, "largest_spin_moment_within_a_sphere_μB": 4.14, "best_other_order_less_best_altermagnet_meV_per_magnetic_atom": -6.0}, "structure": {"cell": {"a": 14.924, "b": 5.546, "c": 5.311}, "sites": [["Cs", "2c", 0.25, 0.0393, 0], ["Mn", "2a", 0, 0, 0.4132], ["Mn", "2b", 0, 0.5, 0.0308], ["V", "4d", 0.1366, 0.5178, 0.5061], ["O", "2c", 0.25, 0.4246, 0.4539], ["O", "4d", 0.0688, 0.3259, 0.3379], ["O", "4d", 0.1139, 0.5027, 0.815], ["O", "4d", 0.1203, 0.8006, 0.4036], ["Cl", "2a", 0, 0, 0.8958]], "relaxed_in": "r²SCAN+U (U = 1.7 eV on Mn and 1 eV on V)", "starting_structure": "a calculated one from the Materials Project"}, "ground_state": {"method": "r²SCAN+U", "program": "dft", "energy_above_hull_meV_per_atom": 3, "magnetic_order": "antiferromagnetic"}, "notes_on_the_results": {"notes": ["In the calculated order, spins are opposed in half of the Mn1–Mn2 pairs at 3.44 Å and in half at 4.30 Å. An element's sites are numbered as they come in the structure. The real crystal's pattern can be another.", "It isn't an altermagnet, since a translation takes one spin's atoms to the other's, which makes the two spins' bands the same at every k-point. Of the orders that were searched, the best altermagnet lies 6 meV per Mn higher. That compares the best order of each sort on the structure and k-points of the search's rougher runs, and so leaves out what each gains by relaxing."]}}